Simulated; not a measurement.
{"formula": "Ca2Rh4GeSb3", "space_group": "P-4m2", "property": "orbital make-up of the electronic states", "method": {"name": "r²SCAN, with Löwdin's projections of the states", "program": "our DFT code", "known_error": "In our tests on 61 crystals, our DFT code and VASP agreed within 0.05 eV on a centre and 1 point on a share nine times in ten, but another choice of orbitals often changes a share by 10 to 60% of itself, and typically moves a centre by 0.1 eV, or by 0.3 for an early metal's d and 0.7 for a metal's p."}, "notes": ["Our DFT code projects the states on free atoms' orbitals, made orthogonal by Löwdin's method, and our own script averages over energy, so counts and shares are approximate.", "A shell's centre is the mean energy of the middle 80% of its filled states, over all its element's atoms, and its marks are the means around their 10% and 90% points. Its count includes its share of the bonds, so a formally empty shell has one too.", "Energies are from the Fermi level, and states are counted down to −12 eV, or −17 for Ge 4s, Ge 4p, Sb 5s and Sb 5p. A shell may have gaps between its marks, so its centre is a mean and needn't be a level. Weight in a distant band can pull a mark far out, and the centre too.", "Densities of states are of both spins, and are converged to about 5%, except beside narrow peaks and in dips. Those at the Fermi level are averaged over about 0.1 eV, so beside a steep edge they take in its tail.", "The rest of the states lies in shells that aren't named, such as most elements' outer s, or in no orbital, as between the atoms. Most metals' empty p shells aren't projected on, so their neighbours' counts and shares take in part of that weight.", "The empty d shell of Ca is projected on for the shares, and not for the counts.", "The d shell of Ca is wide enough to take in part of the neighbours' states, so its weight at the Fermi level can be too high.", "These states are calculated without spin–orbit coupling, which would split Sb 5p."], "structure": {"cell": {"a": 4.345, "c": 10.765}, "sites": [["Ca", "2g", 0, 0.5, 0.2581], ["Rh", "1a", 0, 0, 0], ["Rh", "1b", 0.5, 0.5, 0], ["Rh", "2g", 0, 0.5, 0.624], ["Ge", "1c", 0.5, 0.5, 0.5], ["Sb", "1d", 0, 0, 0.5], ["Sb", "2g", 0, 0.5, 0.8637]], "relaxed_in": "r²SCAN", "starting_structure": "a calculated one from the Alexandria database"}, "values": {"filled_shells": {"Rh 4d": {"electrons_per_atom": 8.6, "centre_eV": -2.75, "lower_mark_eV": -4.8, "upper_mark_eV": -1.2}, "Ge 4s": {"electrons_per_atom": 1.5, "centre_eV": -8.95, "lower_mark_eV": -11.3, "upper_mark_eV": -3.8}, "Ge 4p": {"electrons_per_atom": 2.9, "centre_eV": -3.47, "lower_mark_eV": null, "upper_mark_eV": -0.6}, "Sb 5s": {"electrons_per_atom": 1.6, "centre_eV": -10.31, "lower_mark_eV": -11.3, "upper_mark_eV": -5.5}, "Sb 5p": {"electrons_per_atom": 3.5, "centre_eV": -3.92, "lower_mark_eV": -5.6, "upper_mark_eV": -0.8}}, "states_at_the_fermi_level_per_eV_per_atom": 0.46, "mean_states_per_eV_per_atom_in_ranges_from_the_fermi_level": {"−1.5 to 0 eV": 0.54, "−0.3 to 0 eV": 0.49, "0 to 0.3 eV": 0.5, "0 to 1.5 eV": 0.44}, "shares_at_the_fermi_level_percent": {"Rh 4d": 44, "Sb 5p": 24, "Ca 3d": 15, "Ge 4p": 8, "Sb 5s": 1, "Ge 4s": 1, "the rest": 7}, "states_at_the_fermi_level_per_eV_per_atom_of_its_element": {"Ca 3d": 0.35, "Rh 4d": 0.51, "Ge 4s": 0.035, "Ge 4p": 0.37, "Sb 5s": 0.023, "Sb 5p": 0.37}}, "ground_state": {"method": "r²SCAN", "program": "our DFT code", "energy_above_hull_meV_per_atom": 57, "magnetic_order": "none"}, "notes_on_the_results": {"notes": ["Part of Ge 4p lies far down, among the s bands, which pull its lower mark down to −7.1 eV, so that isn't given as a value.", "Within 1.5 eV of the Fermi level the density of states, per eV and atom and averaged over about 0.1 eV, is highest (0.73) at the lower end of that range. Within 1.5 eV of the Fermi level it is lowest (0.23) at +1.25 eV."]}, "run_times": {"this_property": ["Our DFT code, r²SCAN single point with density of states, 2 runs (10 atoms, 256 k-points, 1,350-point k-mesh for the density of states): 34 to 36 s each on 16 vCPUs (AMD EPYC).", "Of these, the runs added for the analysis of the shells (methods run: r²SCAN) used 9.6 vCPU-minutes.", "Of these, the runs added for the analysis of the Fermi level (methods run: r²SCAN) used 9.1 vCPU-minutes.", "A calculation may also rest on runs that weren't added for it."]}}